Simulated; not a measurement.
{"series": "Core levels of the products of the adsorption of fluorinating gases on Ge(100)-(2×1), with one H on each dimer atom", "what_changes": "the gas", "about": "These values are gathered from the members' own records, and the series may have further members that aren't given here. A pair of members is compared in the methods that have both. The methods disagree on it if two put it in opposite orders, each by more than any stated margin, and it's otherwise too close to tell if one is within that margin. Signs are counted likewise. A percentage is null where the mean size is within the margin. Agreement between methods doesn't show that they're right.", "quantities": [{"quantity": "F 1s binding energy from the clean face's vacuum level, in eV", "methods_and_checks": ["Plane-wave PAW DFT in VASP 6.6.1, as the difference of total energies with and without a core hole, corrected on a surface for the hole's periodic images. Each functional takes the same structure, which r²SCAN+rVV10 in our DFT code relaxed, mostly from a learned potential's proposal. Each element's binding energies are tied to one measured line, so the functionals' agreement on their size shows little, and it's their changes between members that test them. The runs have a frozen core, and on our test molecules r²SCAN's 2p shifts of Al, Si, P and S were on average 6 to 7% larger than all-electron PySCF's, by up to 0.6 eV, and some metals' were off by as large a share or more. A small shift whose initial- and final-state parts nearly cancel can be off by a larger one. A member with unlike atoms of an element gives the sort that its note names. Unless the quantity names an element, that atom can be of another element from one member to the next, as the one that binds comes first. Outside metals each face has its own zero, its vacuum level, so a change of binding energy between faces includes that of their potentials, and spectra wouldn't show it as it stands. Members can differ in their site and coverage, and their own records have the known errors."], "members": [{"member": "F2", "note": "1s of F, bonded to Ge of the surface", "r²SCAN": 689.39, "HSE06": 689.3, "PBEsol": 689.37}, {"member": "NF3", "note": "1s of F, bonded to Ge of the surface", "r²SCAN": 688.9, "HSE06": 688.79, "PBEsol": 688.88}, {"member": "ClF3", "note": "1s of F, bonded to Ge of the surface; the mean of 1 at 688.67 and 1 at 689.10 in r²SCAN", "r²SCAN": 688.88, "HSE06": 688.79, "PBEsol": 688.86}, {"member": "XeF2", "note": "1s of F, bonded to Ge of the surface; the mean of 1 at 688.60 and 1 at 689.17 in r²SCAN; its sort is unchecked against measurements", "r²SCAN": 688.88, "HSE06": 688.79, "PBEsol": 688.87}], "agreement": {"margin": 0.1, "all methods": {"on_each_member's_sign": {"agree": 4, "disagree": 0}, "on_each_pair's_order": {"agree": 3, "disagree": 0, "too_close_to_tell": 3}}, "HSE06 against r²SCAN": {"on_each_member's_sign": {"agree": 4, "disagree": 0}, "on_each_pair's_order": {"agree": 3, "disagree": 0, "too_close_to_tell": 3}, "mean_difference": -0.095, "mean_absolute_difference_as_percent_of_the_mean_size": 0.0, "mean_absolute_difference_in_changes_between_members_as_percent_of_their_mean_size": 3.9}, "PBEsol against r²SCAN": {"on_each_member's_sign": {"agree": 4, "disagree": 0}, "on_each_pair's_order": {"agree": 3, "disagree": 0, "too_close_to_tell": 3}, "mean_difference": -0.0175, "mean_absolute_difference_as_percent_of_the_mean_size": 0.0, "mean_absolute_difference_in_changes_between_members_as_percent_of_their_mean_size": 1.9}}}, {"quantity": "shift of the named atom's line from the free molecule's, in eV", "methods_and_checks": ["Plane-wave PAW DFT in VASP 6.6.1, as the difference of total energies with and without a core hole, corrected on a surface for the hole's periodic images. Each functional takes the same structure, which r²SCAN+rVV10 in our DFT code relaxed, mostly from a learned potential's proposal. Each element's binding energies are tied to one measured line, so the functionals' agreement on their size shows little, and it's their changes between members that test them. The runs have a frozen core, and on our test molecules r²SCAN's 2p shifts of Al, Si, P and S were on average 6 to 7% larger than all-electron PySCF's, by up to 0.6 eV, and some metals' were off by as large a share or more. A small shift whose initial- and final-state parts nearly cancel can be off by a larger one. A member with unlike atoms of an element gives the sort that its note names. Unless the quantity names an element, that atom can be of another element from one member to the next, as the one that binds comes first. Outside metals each face has its own zero, its vacuum level, so a change of binding energy between faces includes that of their potentials, and spectra wouldn't show it as it stands. Members can differ in their site and coverage, and their own records have the known errors."], "members": [{"member": "F2", "note": "1s of F, bonded to Ge of the surface; counted from free F2's F bonded to F", "r²SCAN": -7.35, "HSE06": -7.44, "PBEsol": -7.47}, {"member": "NF3", "note": "1s of F, bonded to Ge of the surface; counted from free NF3's F bonded to N", "r²SCAN": -5.89, "HSE06": -6.06, "PBEsol": -5.89}, {"member": "ClF3", "note": "1s of F, bonded to Ge of the surface; the mean of 1 at -4.49 and 1 at -4.06 in r²SCAN; counted from free ClF3's F bonded to Cl (the mean of 3 such atoms, at 693.16 eV in r²SCAN, which lie from 692.35 to 694.77)", "r²SCAN": -4.28, "HSE06": -4.32, "PBEsol": -4.32}, {"member": "XeF2", "note": "1s of F, bonded to Ge of the surface; the mean of 1 at -2.75 and 1 at -2.17 in r²SCAN; counted from free XeF2's F bonded to Xe; its sort is unchecked against measurements", "r²SCAN": -2.46, "HSE06": -2.43, "PBEsol": -2.59}], "agreement": {"margin": 0.1, "all methods": {"on_each_member's_sign": {"agree": 4, "disagree": 0}, "on_each_pair's_order": {"agree": 6, "disagree": 0}}, "HSE06 against r²SCAN": {"on_each_member's_sign": {"agree": 4, "disagree": 0}, "on_each_pair's_order": {"agree": 6, "disagree": 0}, "mean_difference": -0.0675, "mean_absolute_difference_as_percent_of_the_mean_size": 1.7, "mean_absolute_difference_in_changes_between_members_as_percent_of_their_mean_size": 4.0}, "PBEsol against r²SCAN": {"on_each_member's_sign": {"agree": 4, "disagree": 0}, "on_each_pair's_order": {"agree": 6, "disagree": 0}, "mean_difference": -0.0725, "mean_absolute_difference_as_percent_of_the_mean_size": 1.5, "mean_absolute_difference_in_changes_between_members_as_percent_of_their_mean_size": 2.9}}}, {"quantity": "shift from the substrate's own line, of a surface atom that the species has changed, in eV", "methods_and_checks": ["Plane-wave PAW DFT in VASP 6.6.1, as the difference of total energies with and without a core hole, corrected on a surface for the hole's periodic images. Each functional takes the same structure, which r²SCAN+rVV10 in our DFT code relaxed, mostly from a learned potential's proposal. Each element's binding energies are tied to one measured line, so the functionals' agreement on their size shows little, and it's their changes between members that test them. The runs have a frozen core, and on our test molecules r²SCAN's 2p shifts of Al, Si, P and S were on average 6 to 7% larger than all-electron PySCF's, by up to 0.6 eV, and some metals' were off by as large a share or more. A small shift whose initial- and final-state parts nearly cancel can be off by a larger one. A member with unlike atoms of an element gives the sort that its note names. Unless the quantity names an element, that atom can be of another element from one member to the next, as the one that binds comes first. Outside metals each face has its own zero, its vacuum level, so a change of binding energy between faces includes that of their potentials, and spectra wouldn't show it as it stands. Members can differ in their site and coverage, and their own records have the known errors."], "members": [{"member": "F2", "note": "3d5/2 of surface Ge bonded to 3 Ge, and to F of the species", "r²SCAN": 0.8, "HSE06": 0.84, "PBEsol": 0.72}, {"member": "NF3", "note": "3d5/2 of surface Ge bonded to H and 2 Ge, and to F of the species", "r²SCAN": 0.98, "HSE06": 0.99, "PBEsol": 0.88}, {"member": "ClF3", "note": "3d5/2 of surface Ge bonded to H and 2 Ge, and to F of the species", "r²SCAN": 1.05, "HSE06": 1.07, "PBEsol": 0.93}, {"member": "XeF2", "note": "3d5/2 of surface Ge bonded to H and 2 Ge, and to F of the species; its sort is unchecked against measurements", "r²SCAN": 0.87, "HSE06": 0.89, "PBEsol": 0.78}], "agreement": {"margin": 0.1, "all methods": {"on_each_member's_sign": {"agree": 4, "disagree": 0}, "on_each_pair's_order": {"agree": 3, "disagree": 0, "too_close_to_tell": 3}}, "HSE06 against r²SCAN": {"on_each_member's_sign": {"agree": 4, "disagree": 0}, "on_each_pair's_order": {"agree": 3, "disagree": 0, "too_close_to_tell": 3}, "mean_difference": 0.0225, "mean_absolute_difference_as_percent_of_the_mean_size": 2.4, "mean_absolute_difference_in_changes_between_members_as_percent_of_their_mean_size": 10.5}, "PBEsol against r²SCAN": {"on_each_member's_sign": {"agree": 4, "disagree": 0}, "on_each_pair's_order": {"agree": 3, "disagree": 0, "too_close_to_tell": 3}, "mean_difference": -0.0975, "mean_absolute_difference_as_percent_of_the_mean_size": 10.5, "mean_absolute_difference_in_changes_between_members_as_percent_of_their_mean_size": 15.1}}}]}